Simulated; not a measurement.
{"step": "C2H5* → C2H4* + H*", "covered_by": "CN*, 4 in the cell, or 4.3 a nm²", "face": "NiAl(110)", "about": "Part of a network of reactions for the thermal atomic layer deposition of NiAl on itself. The slab was cut from the crystal at rev-vdW-DF2's lattice (a = 2.881 Å), and is 6.2 Å thick, with its lowest 50% of atoms held and Al and Ni outermost. In rev-vdW-DF2 it had the lowest surface energy of 8 endings of 5 low-index faces that aren't polar, each in its smallest cell, at chemical potentials midway between those of the film's equilibria with its two neighbouring solids. In rev-vdW-DF2's tests of this slab with Cl, CO and an adatom, a finer k-mesh than the energies' moved an energy of adsorption by up to 0.02 eV (1.2%), a wider cell (where the site was the same) by 0.01 eV (1.1%), and more held layers by 0.04 eV (2.9%), where the percentages are of those energies' mean size.", "method": "Plane-wave PAW DFT in our DFT code. rev-vdW-DF2 made the structures and vibrations, from starts that learned potentials proposed, and r²SCAN+rVV10, optB88-vdW and RPBE are single points on those structures. optB88-vdW is close kin to rev-vdW-DF2, so their agreement shows little. RPBE has no dispersion, so it binds large fragments too weakly, to the slab and to each other. A star marks what is adsorbed. Energies are electronic, with no zero-point energy unless they say so. PET-MAD ran with D3 dispersion. The slab is Al32Ni32, with its lowest 32 atoms held, in a cell of 0.94 nm² by 22.5 Å, with a dipole correction. Its k-mesh is 2×2 shifted for structures and 3×3 for energies, which are extrapolated from a Gaussian smearing of 0.2 eV. Each energy had a search for lower electronic states. rev-vdW-DF2's also tested for a magnet, and the other methods have spin only where it found one. In a bond or a structure the slab's atoms are marked (s) and the layer's (l), and z is from the slab's highest atom under the layer alone. Atoms count as bonded within 1.22 times the sum of their covalent radii plus 0.1 Å, and hollows of different stacking aren't told apart. Wavenumbers are with the slab held still, so by the reduced mass the stretch of a bond to one of its atoms is too low, by up to about half where that atom is much the lighter. The layer is held still too, so the stretch of a heavy atom's bond to one of its light atoms can be several times too low. The layer's copies are spectators, and whatever the equation names is added to them. Every structure has that same count, which stay whole on the slab but are arranged anew, and its energy is taken against the layer alone, as its own search arranged it, which needn't be the lowest way. What is added can squeeze the spectators into the rest of a small cell, which can cost more than on a wide face at this coverage. Only a metal atom that is added, bare or in a complex, may bond to spectators, and not if one of its ligands is their like. Any other bond to one counts as another species, and so as another step. Whether such a layer would form, or last at a process's temperature, isn't tested here. Each reactant and product is at its lowest found, in a cell of its own with the whole layer.", "the_layer_alone_in_rev-vdW-DF2": {"copies_by_their_bonds": {"C to 1 Al and 2 Ni; N to 1 Al and 2 Ni": 4}}, "search": "The learned potential PET-MAD began 18 scans and 40 guesses with the bonds half made, tried tops in 112 further arrangements of the spectators, and refined the lowest. DFT tried 3 of its lowest paths, and a lower one may exist. Moves between sites, of the spectators too, are taken to be faster than the step.", "known_errors": ["Against 15 barriers of small molecules on Ru, Rh, Ir and NiAl, derived from measurements (three are those of functionals that match molecular beams, one of them RPBE), the mean absolute error was 0.41 eV (46% of the mean size) in rev-vdW-DF2, 0.50 (55%) in r²SCAN+rVV10, 0.35 (39%) in optB88-vdW and 0.16 (18%) in RPBE. On average rev-vdW-DF2 put the 7 from the gas 0.56 eV (77%) too low, the 5 splittings on the surface 0.29 eV (31%) too low and the 3 recombinations 0.28 eV (22%) too high. In rev-vdW-DF2, 29 differences between them of over 0.2 eV (0.87 on average) were 58% off, and 86% had the right sign. So rev-vdW-DF2 missed our pass mark (0.2 eV and 25%, with differences under 50% off and 85% right in sign). RPBE met it. Trends between faces are barely tested. No measured case had a halogen, a precursor or a large ligand, or was on Mo or a silicide.", "That check is of clean faces. Among spectators only two values were checked, water's binding among O on Ru and CO's barrier to burning among O on Rh (with 0.44 of a layer, against the measured 0.5), and the mean absolute error was 0.18 eV (20% of the mean size) in rev-vdW-DF2, 0.33 (37%) in r²SCAN+rVV10, 0.18 (21%) in optB88-vdW and 0.27 (30%) in RPBE. These are too few for a pass.", "A lower arrangement may exist. A fragment that is no step's reactant has seldom had such a start.", "Of 161 random states and tops on covered faces, a search twice as long from another seed found one lower by over 0.1 eV for 29 (18%), by 1.12 eV at most, and only a higher one for 25. It found one for 1 of the 2 that had none.", "In 14 random cases with no spin in the narrower cells, VASP's r²SCAN+rVV10 gave the saddles' heights over their two ends within 0.008 eV of this program's on average (1.0% of their mean size), and 0.04 eV at worst."], "outcome": "The top is a saddle that was converged on DFT's forces, with a negative curvature along its mode. DFT relaxations from its two sides gave the structures before and after it. Those could stop at 0.05 eV/Å, so either may be a shelf and no true minimum.", "top_above_the_reactants_eV": {"covered": {"rev-vdW-DF2": 0.78, "r²SCAN+rVV10": 0.78, "optB88-vdW": 0.84, "RPBE": 0.85, "range": "0.07 eV, 9% of their mean size (0.06 eV without RPBE)"}, "clean": {"rev-vdW-DF2": 0.78, "r²SCAN+rVV10": 0.64, "optB88-vdW": 0.94, "RPBE": 0.94}}, "top_above_the_products_eV": {"covered": {"rev-vdW-DF2": 0.65, "r²SCAN+rVV10": 0.75, "optB88-vdW": 0.66, "RPBE": 0.51, "range": "0.24 eV, 37% of their mean size (0.10 eV without RPBE)"}, "clean": {"rev-vdW-DF2": 0.72, "r²SCAN+rVV10": 0.79, "optB88-vdW": 0.73, "RPBE": 0.67}}, "reaction_energy_eV": {"covered": {"rev-vdW-DF2": 0.13, "r²SCAN+rVV10": 0.03, "optB88-vdW": 0.18, "RPBE": 0.34, "range": "0.31 eV, 182% of their mean size (0.15 eV without RPBE)", "signs": "too near zero to tell"}, "clean": {"rev-vdW-DF2": 0.06, "r²SCAN+rVV10": -0.15, "optB88-vdW": 0.21, "RPBE": 0.27}}, "rise_of_the_top_from_the_clean_face_eV": {"rev-vdW-DF2": -0.12, "r²SCAN+rVV10": 0.0, "optB88-vdW": -0.21, "RPBE": -0.1, "range": "0.21 eV, 195% of their mean size (0.21 eV without RPBE)", "signs": "too near zero to tell"}, "rates": {"about": "By transition-state theory, at kT/h over the highest in free energy of the top and the two sides, with no tunnelling, diffusion or count of equivalent paths. Where two fragments meet, a constant is per site, and is to be multiplied by both coverages. The adsorbate's atoms vibrate harmonically on a rigid slab, with imaginary modes and those under 50 cm⁻¹ raised to that, which understates the entropy of what is loosely bound. They leave out the layer's own vibrations and the entropy of its arrangements.", "°C": [200, 300, 400], "forward": {"rev-vdW-DF2_zero_point_change_to_the_top_eV": -0.13, "rev-vdW-DF2_prefactor_over_the_top_at_300_°C_per_s": "2.8e+12", "log10_rate_constant_per_s": {"rev-vdW-DF2": [5.5, 6.8, 7.6], "r²SCAN+rVV10": [5.6, 6.8, 7.7], "optB88-vdW": [4.9, 6.3, 7.2], "RPBE": [4.8, 6.2, 7.1], "range": [0.8, 0.6, 0.6], "range_without_RPBE": [0.7, 0.5, 0.5]}}, "backward": {"rev-vdW-DF2_zero_point_change_to_the_top_eV": -0.03, "rev-vdW-DF2_prefactor_over_the_top_at_300_°C_per_s": "1.2e+13", "log10_rate_constant_per_s": {"rev-vdW-DF2": [6.4, 7.6, 8.5], "r²SCAN+rVV10": [5.4, 6.8, 7.8], "optB88-vdW": [6.3, 7.5, 8.4], "RPBE": [7.9, 8.9, 9.5], "range": [2.5, 2.1, 1.7], "range_without_RPBE": [1.0, 0.8, 0.7]}}}, "in_rev-vdW-DF2": {"apart": {"C2H5*": "C to 1 Al", "C2H4*": "C to 1 Ni (×2)", "H*": "H to 1 Al and 2 Ni"}, "along_the_path": {"before": {"eV_against_the_top_on_the_structures_mesh": -0.67, "parting_C4–H7_Å": 1.1, "bonded": "C to 1 Al and 1 Ni"}, "top": {"eV_against_the_top_on_the_structures_mesh": 0.0, "parting_C4–H7_Å": 1.52, "bonded": "C to 1 Al and 1 Ni; C to 1 Ni; H to 1 Ni"}, "after": {"eV_against_the_top_on_the_structures_mesh": -0.28, "parting_C4–H7_Å": 2.24, "bonded": "C to 1 Ni (×2); H to 1 Al and 2 Ni"}}, "at_the_top": {"bonds_to_the_slab_Å": {"C1–Ni(s)": [2.09], "C1–Al(s)": [2.47], "C4–Ni(s)": [2.08], "H7–Ni(s)": [1.58]}, "own_bonds_Å": {"C1–H2": 1.09, "C1–H3": 1.1, "C1–C4": 1.45, "C4–H5": 1.09, "C4–H6": 1.1}, "bader_charge_e": -0.3, "bader_charges_e": {"C1": -0.31, "H2": 0.05, "H3": 0.03, "C4": -0.1, "H5": 0.09, "H6": 0.06, "H7": -0.12}, "work_function_eV": {"the_layer_alone": 4.91, "with_it": 4.75}, "wavenumbers_cm-1": "878i 113 125 137 311 424 488 722 861 959 975 1085 1127 1202 1401 1434 1644 2950 3000 3083 3098", "to_the_nearest_spectators_Å": ["H5–N(l) 2.57", "H2–C(l) 2.74", "H3–C(l) 2.90"], "structure_Å": "C1 0.00 0.00 2.10; H2 0.16 1.04 2.41; H3 0.87 -0.64 2.30; C4 -1.29 -0.59 2.43; H5 -2.02 0.03 2.95; H6 -1.28 -1.63 2.77; H7 -2.21 -0.98 1.29; Al(s) 1.22 -0.16 -0.04; Ni(s) -1.19 -0.17 0.39; N(l) -4.51 0.02 2.30; C(l) 1.71 2.94 1.19; C(l) 0.70 -3.31 1.19"}}, "run_times": ["a search for a fragment's layers with the learned potential PET-MAD (96 atoms): 3,418 s on 16 vCPUs (AMD EPYC).", "anneals by molecular dynamics, and relaxations with a learned potential, and not DFT (72 atoms): 94 s on one shared H100.", "relaxations with a learned potential, and not DFT (72 atoms): 1 s on one shared H100.", "rev-vdW-DF2 relaxation of a slab in our DFT code, 5 runs (72 atoms): 33 to 79 s each on 16 vCPUs (AMD EPYC, Intel Xeon).", "rev-vdW-DF2 single point on a slab in our DFT code, with a search for lower electronic states, 3 runs (72 to 79 atoms): 22 to 145 s each on 16 vCPUs (AMD EPYC, Intel Xeon).", "a search for a fragment's poses with the learned potential PET-MAD (71 atoms): 144 s on 16 vCPUs (AMD EPYC).", "a search for a step's saddles with the learned potential PET-MAD, 2 runs (71 to 79 atoms): 1,679 to 1,799 s each on 16 vCPUs (AMD EPYC, Intel Xeon).", "a search for a fragment's poses among spectators with the learned potential PET-MAD (79 atoms): 236 s on 16 vCPUs (AMD EPYC).", "rev-vdW-DF2 search for a saddle and its ends in our DFT code, with the learned potential PET-MAD choosing the steps (79 atoms): 1,064 s on 16 vCPUs (Intel Xeon).", "r²SCAN+rVV10 single point on a slab in our DFT code, with a search for lower electronic states, 2 runs (72 to 79 atoms): 76 to 80 s each on 16 vCPUs (AMD EPYC).", "optB88-vdW single point on a slab in our DFT code, with a search for lower electronic states, 2 runs (72 to 79 atoms): 25 to 53 s each on 16 vCPUs (AMD EPYC).", "RPBE single point on a slab in our DFT code, with a search for lower electronic states, 2 runs (72 to 79 atoms): 21 to 28 s each on 16 vCPUs (AMD EPYC).", "rev-vdW-DF2 force constants of an adsorbate by finite differences in our DFT code, 2 runs (79 atoms): 200 to 223 s each on 16 vCPUs (AMD EPYC)."]}